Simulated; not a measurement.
{"step": "CH3CHOH* → CH2CHOH* + H*", "face": "W(110)", "about": "Part of a network of reactions for the thermal atomic layer deposition of W on itself. The slab was cut from the crystal at rev-vdW-DF2's lattice (a = 3.172 Å), and is 6.7 Å thick, with its lowest 50% of atoms held. In rev-vdW-DF2's tests of this slab with Cl, CO and an adatom, a finer k-mesh than the energies' moved an energy of adsorption by up to 0.04 eV (2.1%), a wider cell (where the site was the same) by 0.010 eV (0.5%), and more held layers by 0.02 eV (0.8%), where the percentages are of those energies' mean size.", "method": "Plane-wave PAW DFT in our DFT code. rev-vdW-DF2 made the structures and vibrations, from starts that learned potentials proposed, and r²SCAN+rVV10, optB88-vdW and RPBE are single points on those structures. optB88-vdW is close kin to rev-vdW-DF2, so their agreement shows little, and RPBE has no dispersion, so it binds large fragments too weakly. A star marks what is adsorbed. Each fragment is alone in its cell on a clean face, where a film that grows is crowded and rough. Energies are electronic, with no zero-point energy unless they say so. The slab is W64, with its lowest 32 atoms held, in a cell of 1.14 nm² by 22.5 Å, with a dipole correction. Its k-mesh is 3×3 for structures and 3×3 for energies, which are extrapolated from a Gaussian smearing of 0.2 eV. Each energy had a search for lower electronic states. rev-vdW-DF2's also tested for a magnet, and the other methods have spin only where it found one. Wavenumbers are with the slab held still, so by the reduced mass the stretch of a bond to one of its atoms is too low, by up to about half where that atom is much the lighter. Reactants and products are each at their lowest found, and apart, from runs that aren't among those timed here. Atoms count as bonded within 1.22 times the sum of their covalent radii plus 0.1 Å, and hollows of different stacking aren't told apart.", "search": "The learned potential PET-MAD began 18 scans and 40 guesses with the bonds half made, and refined the lowest, which it also tried at 24 other places. Another learned potential climbed from 32 copies of the lowest tops. DFT tried 2 of the lowest paths, and a lower one may exist. Moves between sites and conformers are taken to be faster than the step. One calculator jumped between all these structures, which is the likely cause of any warning on its trajectory's energy.", "known_errors": ["Against 15 barriers of small molecules on Ru, Rh, Ir and NiAl, derived from measurements (three are those of functionals that match molecular beams, one of them RPBE), the mean absolute error was 0.41 eV (46% of the mean size) in rev-vdW-DF2, 0.50 (55%) in r²SCAN+rVV10, 0.35 (39%) in optB88-vdW and 0.16 (18%) in RPBE. On average rev-vdW-DF2 put the 7 from the gas 0.56 eV (77%) too low, the 5 splittings on the surface 0.29 eV (31%) too low and the 3 recombinations 0.28 eV (22%) too high. In rev-vdW-DF2, 29 differences between them of over 0.2 eV (0.87 on average) were 58% off, and 86% had the right sign. So rev-vdW-DF2 missed our pass mark (0.2 eV and 25%, with differences under 50% off and 85% right in sign). RPBE met it. Trends between faces are barely tested. No measured case had a halogen, a precursor or a large ligand, or was on Mo or a silicide.", "A random 162 steps were searched again on PET-MAD alone, about three times as hard and from another seed. In rev-vdW-DF2 its top was over 0.1 eV lower (about 14% of a typical barrier) in 24, and that much higher in 11. Only 10 of the lower ones were converged saddles that lead to the products, and those were at most 0.5 eV lower.", "As a test of the program alone, VASP made r²SCAN+rVV10 single points on the same structures for 1099 steps of smaller fragments without spin. Its barriers differed from our DFT code's by a mean 0.004 eV (0.6% of their mean size), and by at most 0.03."], "outcome": "The top is a saddle that was converged on DFT's forces, with a negative curvature along its mode. DFT relaxations from its two sides gave the structures before and after it. Those could stop at 0.05 eV/Å, so either may be a shelf and no true minimum.", "top_above_the_reactants_eV": {"rev-vdW-DF2": 0.36, "r²SCAN+rVV10": 0.32, "optB88-vdW": 0.47, "RPBE": 0.49, "range": "0.17 eV, 41% of their mean size (0.15 eV without RPBE)"}, "reaction_energy_eV": {"rev-vdW-DF2": -0.67, "r²SCAN+rVV10": -0.84, "optB88-vdW": -0.55, "RPBE": -0.49, "range": "0.35 eV, 55% of their mean size (0.29 eV without RPBE)", "signs": "agree"}, "rates": {"about": "By transition-state theory, at kT/h over the highest in free energy of the top and the two sides, with no tunnelling, diffusion or count of equivalent paths. Where two fragments meet, a constant is per site, and is to be multiplied by both coverages. The adsorbate's atoms vibrate harmonically on a rigid slab, with imaginary modes and those under 50 cm⁻¹ raised to that, which understates the entropy of what is loosely bound.", "°C": [200, 300, 400], "forward": {"rev-vdW-DF2_zero_point_change_to_the_top_eV": -0.15, "rev-vdW-DF2_prefactor_over_the_top_at_300_°C_per_s": "3.0e+12", "log10_rate_constant_per_s": {"rev-vdW-DF2": [10.2, 10.6, 10.9], "r²SCAN+rVV10": [10.6, 11.0, 11.2], "optB88-vdW": [9.0, 9.7, 10.1], "RPBE": [8.8, 9.5, 10.0], "range": [1.8, 1.5, 1.2], "range_without_RPBE": [1.6, 1.3, 1.1]}}, "backward": {"rev-vdW-DF2_zero_point_change_to_the_top_eV": 0.01, "rev-vdW-DF2_prefactor_over_the_top_at_300_°C_per_s": "1.9e+13", "log10_rate_constant_per_s": {"rev-vdW-DF2": [2.2, 4.2, 5.6], "r²SCAN+rVV10": [0.7, 3.0, 4.5], "optB88-vdW": [2.3, 4.3, 5.7], "RPBE": [2.7, 4.6, 6.0], "range": [2.0, 1.6, 1.5], "range_without_RPBE": [1.6, 1.3, 1.2]}}}, "in_rev-vdW-DF2": {"apart": {"CH3CHOH*": "C to 2 W; H to 1 W; O to 1 W", "CH2CHOH*": "C to 3 W; H to 1 W; C to 1 W; O to 1 W", "H*": "H to 3 W"}, "along_the_path": {"before": {"eV_against_the_top_on_the_structures_mesh": -0.24, "parting_C1–H2_Å": 1.14, "bonded": "C to 1 W; C to 2 W; O to 1 W"}, "top": {"eV_against_the_top_on_the_structures_mesh": 0.0, "parting_C1–H2_Å": 1.5, "bonded": "C to 1 W; H to 1 W; C to 2 W; O to 1 W"}, "after": {"eV_against_the_top_on_the_structures_mesh": -0.69, "parting_C1–H2_Å": 2.54, "bonded": "C to 1 W; H to 3 W; C to 2 W; O to 1 W"}}, "at_the_top": {"bonds_to_the_slab_Å": {"C1–W(s)": [2.34], "H2–W(s)": [1.82], "C5–W(s)": [2.35, 2.36], "O7–W(s)": [2.26]}, "own_bonds_Å": {"C1–H3": 1.1, "C1–H4": 1.09, "C1–C5": 1.47, "C5–H6": 1.13, "C5–O7": 1.47, "O7–H8": 0.98}, "bader_charge_e": -0.64, "bader_charges_e": {"C1": -0.15, "H2": -0.14, "H3": 0.04, "H4": 0.06, "C5": 0.0, "H6": 0.05, "O7": -1.06, "H8": 0.56}, "work_function_eV": {"clean": 5.02, "with_it": 4.25}, "d_band_centre_of_the_bonded_atoms_when_clean_eV": 0.0, "largest_move_of_a_slab_atom_Å": 0.14, "wavenumbers_cm-1": "1003i 136 152 189 310 374 399 449 457 495 741 840 961 1049 1065 1079 1132 1225 1395 1745 2610 2965 3049 3537", "structure_Å": "C1 0.00 0.00 2.47; H2 1.25 0.08 1.64; H3 0.50 -0.69 3.16; H4 -0.06 1.01 2.88; C5 -1.25 -0.51 1.88; H6 -2.16 0.08 2.21; O7 -1.56 -1.92 2.20; H8 -0.79 -2.34 2.64; W(s) 0.22 0.07 0.14; W(s) -2.53 0.11 0.02; W(s) -1.59 -2.56 0.04"}}, "run_times": ["a search for a fragment's poses with the learned potential PET-MAD (72 atoms): 391 s on 16 vCPUs (Intel Xeon).", "a search for a step's saddles with the learned potential PET-MAD (72 atoms): 781 s on 16 vCPUs (Intel Xeon).", "rev-vdW-DF2 search for a saddle and its ends in our DFT code, with the learned potential PET-MAD choosing the steps (72 atoms): 1,273 s on 16 vCPUs (AMD EPYC).", "rev-vdW-DF2 relaxation of a slab in our DFT code (64 atoms): 78 s on 16 vCPUs (Intel Xeon).", "rev-vdW-DF2 single point on a slab in our DFT code, with a search for lower electronic states, 3 runs (64 to 72 atoms): 35 to 395 s each on 16 vCPUs (AMD EPYC, Intel Xeon).", "r²SCAN+rVV10 single point on a slab in our DFT code, with a search for lower electronic states, 2 runs (64 to 72 atoms): 196 to 225 s each on 16 vCPUs (Intel Xeon).", "optB88-vdW single point on a slab in our DFT code, with a search for lower electronic states, 2 runs (64 to 72 atoms): 75 to 88 s each on 16 vCPUs (AMD EPYC).", "RPBE single point on a slab in our DFT code, with a search for lower electronic states, 2 runs (64 to 72 atoms): 36 to 52 s each on 16 vCPUs (AMD EPYC).", "searches for saddles and their ends with a learned potential, and not DFT (72 atoms): 26 s on one shared H100.", "rev-vdW-DF2 force constants of an adsorbate by finite differences in our DFT code, 2 runs (72 atoms): 647 to 1,474 s each on 16 vCPUs (AMD EPYC, Intel Xeon)."]}